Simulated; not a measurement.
{"material": "amorphous Zn₇₈Si₂₂ oxide", "nominal_atomic_percent": {"O": 54.95, "Si": 9.91, "Zn": 35.14}, "how_its_cells_were_made": "The learned potential PET-MAD-S 1.6 cooled 6 melts of about 101 atoms (starting temperature 3600 to 3700 K) at 79 to 82 K/ps, with its pressure corrected to DFT's, to 45% of their starting temperature, and then to 300 K in a few ps. VASP, in r²SCAN+rVV10 without spin, then relaxed each glass's atoms and volume at 0 K. Springs kept the hot anions from pairing. So fast a quench leaves more disorder than a real glass has, and the composition may really crystallise or unmix.", "cell": "Number 1 of 6. One cell's values scatter about the glass's.", "atoms_in_the_cell": {"O": 55, "Si": 10, "Zn": 35}, "structure": {"method": "A learned potential's quench, last relaxed in r²SCAN+rVV10 by our DFT code.", "cubic_cell_side_angstrom": 10.625, "positions_angstrom": {"O": [[9.19, 7.03, 2.77], [2.58, 3.37, 5.85], [9.35, 8.73, 4.79], [10.04, 1.36, 2.08], [2.82, 0.87, 4.78], [1.7, 3.88, 9.59], [3.1, 8.88, 1.03], [1.08, 7.23, 9.62], [4.89, 3.36, 1.09], [0.73, 9.85, 5.83], [3.65, 5.87, 9.73], [5.49, 4.85, 7.42], [2.06, 6.44, 1.95], [4.39, 0.06, 2.67], [8.47, 7.43, 9.37], [8.5, 5.84, 5.79], [8.62, 3.38, 4.02], [3.3, 5.67, 4.79], [0.9, 9.81, 2.62], [3.05, 3.08, 3.27], [9.05, 4.72, 8.69], [7.41, 9.81, 9.51], [3.17, 7.66, 6.67], [1.01, 5.33, 7.01], [9.98, 9.86, 0.37], [7.71, 2.33, 8.2], [7.07, 4.3, 2.27], [10.1, 10.24, 8.38], [9.75, 2.32, 9.71], [0.68, 2.15, 4.44], [9.91, 5.15, 0.71], [5.43, 6.94, 5.62], [5.72, 8.71, 1.42], [6.08, 4.16, 4.74], [7.39, 1.07, 0.68], [4.88, 5.77, 2.13], [10.56, 7.71, 7.03], [10.07, 2.94, 7.12], [8.27, 0.78, 5.51], [6.46, 5.29, 10.56], [3.09, 10.04, 8.28], [6.48, 1.91, 3.4], [8.37, 9.67, 2.5], [1.04, 7.45, 4.57], [1.86, 1.68, 8.07], [5.36, 9.91, 6.01], [5.05, 2.08, 6.51], [0.31, 4.8, 3.56], [7.04, 7.94, 3.89], [7.81, 8.76, 7.14], [1.5, 0.77, 0.54], [5.84, 7.88, 8.59], [4.64, 2.49, 9.2], [3.79, 8.18, 4.02], [4.59, 0.15, 0.1]], "Si": [[4.48, 9.74, 1.34], [5.82, 4.71, 1.31], [3.87, 7.1, 5.31], [0.13, 8.35, 5.56], [2.32, 2.4, 4.6], [7.02, 3.43, 3.66], [8.54, 8.36, 3.42], [0.26, 0.09, 1.39], [7.38, 8.44, 8.67], [9.11, 3.1, 8.43]], "Zn": [[1.38, 3.49, 7.48], [2.76, 7.09, 0.21], [2.05, 8.19, 2.9], [9.71, 5.91, 7.25], [1.77, 6.96, 7.8], [0.16, 6.16, 2.04], [4.45, 3.95, 5.88], [1.24, 10.55, 7.59], [4.57, 2.0, 2.55], [3.6, 3.95, 9.89], [5.8, 1.7, 10.52], [5.37, 6.04, 8.98], [9.0, 10.28, 6.83], [4.48, 8.92, 7.58], [3.75, 1.35, 7.77], [10.22, 8.55, 9.45], [6.66, 8.46, 5.69], [6.71, 5.53, 6.09], [2.75, 10.36, 10.12], [5.51, 7.43, 2.89], [6.43, 0.99, 5.85], [8.83, 0.6, 9.82], [9.42, 2.31, 5.48], [8.37, 5.66, 10.35], [1.32, 5.46, 5.11], [10.41, 3.1, 2.83], [9.15, 5.49, 4.08], [7.33, 9.65, 0.81], [4.18, 10.14, 4.53], [6.04, 3.1, 7.97], [0.98, 0.19, 4.22], [1.03, 2.1, 9.84], [3.16, 5.07, 2.86], [8.06, 1.01, 2.5], [0.56, 5.32, 9.96]]}}, "density": {"method": "The volume that VASP's r²SCAN+rVV10 gave after the learned potential's quench.", "known_error": "It was 4% from the measured density (root mean square) in 45 oxide glasses and dense films.", "g_per_cm3": 4.77}, "thermal_conductivity": {"method": "Calculated by the harmonic theory of Allen and Feldman, in r²SCAN+rVV10 without spin, by our plane-wave PAW DFT code. That relaxed the cell's atoms again at its volume, to 0.003 eV/Å, and found its force constants by perturbation theory, at 500 eV and Γ. They were interpolated to 4×4×4 wavevectors, with the long-ranged forces of the Born charges. A mode's diffusivity sums its couplings to the others by the heat flux, and we gave that sum's delta function a Gaussian's standard deviation of 1.1 meV, which is four spacings of the lower half of the modes. The modes have Bose–Einstein statistics, and the structure is frozen at every temperature. Anharmonicity, the long free paths of sound waves, any electrons' heat and a film's interfaces are left out.", "known_error": "It usually reads low, and it failed its check on films. For about 55 bulk oxide glasses at room temperature, it gave a median 0.8 of the measured value, and 0.65 to 1.1 for eight in ten. About a quarter of those were measured as diffusivities, which we multiplied by our own heat capacities. For 19 oxide and nitride films the median was 0.8 too, but that range was 0.5 to 1.6, and it predicted the changes between one laboratory's films no better than assuming none. In–Zn and In–Ga–Zn oxides read 0.45 to 0.75, and no oxide of Hf or Zr could be checked. Other temperatures are nearly unchecked, and the cold values can be much lower still, as Si₃N₄'s was at 100 K.", "cautions": ["Some of these results are doubtful; see the notes after them."], "at_300_k_w_per_m_k": 0.683, "along_x_y_and_z_at_300_k_w_per_m_k": [0.683, 0.71, 0.657], "by_temperature_w_per_m_k": {"100 K": 0.43, "150 K": 0.537, "200 K": 0.604, "250 K": 0.65, "300 K": 0.683, "400 K": 0.725, "500 K": 0.749, "600 K": 0.765}, "notes_on_the_results": {"cautions": ["In this cell, some interpolated modes away from Γ are imaginary, and are left out."]}}, "dielectric_response": {"method": "Perturbation theory in r²SCAN+rVV10 by our DFT code, on a shifted 2×2×2 mesh, with the ions' part from the harmonic modes at Γ. One soft mode can dominate that part in a cell.", "known_error": "These weren't themselves checked against measurements. In 356 oxide cells both constants were a median 2% above those of a method in VASP, whose static constant erred by about 25% against measured oxides. That one was 1.6 to 1.8 times too high for five of nine films with much La or Zr, and only 0.4 to 0.6 of the four highest measured constants, those of Nb₂O₅, SrTa₂O₆, LaLuO₃ and a bismuth borate.", "electronic_dielectric_constant": 3.49, "static_dielectric_constant": 14.1, "mean_born_charges_e": {"O": -1.9, "Si": 3.15, "Zn": 2.09}}, "run_times": ["r²SCAN+rVV10 relaxation, perturbation theory with a field and Allen–Feldman sums in our DFT code (100 atoms): 555 s on 16 vCPUs (AMD EPYC)."]}